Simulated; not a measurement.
{"formula": "Pb3SnTe4", "space_group": "Pm-3m", "property": "Raman spectrum", "method": {"name": "harmonic modes at Γ, from force constants by displacements in r²SCAN+rVV10", "program": "The DFT code, with our own scripts for the modes and their symmetries", "known_error": "In our tests on 40 insulators, half of 110 measured Raman lines were met within 1.4%, and nine in ten within 7%; none of those crystals had an imaginary mode at Γ."}, "notes": ["The vibrations are calculated without spin–orbit coupling, which can shift them with such heavy atoms.", "The remaining notes are on the crystal's structure and ground state.", "Without spin–orbit coupling, the gap in r²SCAN+rVV10 of a compound of Pb, Bi or Po can be far wider than the real one, as it is in PbTe and Bi₂Te₃.", "With spin–orbit coupling a gap in r²SCAN+rVV10 is usually too narrow, so it needn't be nearer the real one than the gap without."], "caution": "Some of these results are doubtful; see the notes after them.", "values": {"lines_allowed_by_symmetry": 0, "strongest_line_cm-1": null, "strongest_line_percent_of_area": null, "strongest_line_efficiency_1e-9_per_cm_per_sr": null, "total_efficiency_1e-9_per_cm_per_sr": null, "lines": [], "optical_modes_by_where_symmetry_allows_them": {"infrared": "5T1u", "neither Raman nor infrared": "2T2u"}}, "structure": {"cell": {"a": 6.454}, "sites": [["Pb", "3c", 0, 0.5, 0.5], ["Sn", "1a", 0, 0, 0], ["Te", "1b", 0.5, 0.5, 0.5], ["Te", "3d", 0.5, 0, 0]], "relaxed_in": "r²SCAN+rVV10", "starting_structure": "an ordered model of a disordered alloy, made by putting other elements into a structure from the Materials Project or the Crystallography Open Database and relaxing it with the learned potential PET-OMat"}, "ground_state": {"method": "r²SCAN+rVV10", "program": "dft", "energy_above_hull_meV_per_atom": 5, "magnetic_order": "none"}, "notes_on_the_results": {"notes": ["There is no first-order Raman line. Weaker scattering by pairs of phonons isn't calculated.", "No strongest line or area counts as a value, since the structure is unstable as calculated.", "An imaginary frequency means that in r²SCAN+rVV10 the crystal would distort along that vibration. Moving the atoms along the vibration at 46i cm⁻¹ would lower the space group to P4mm, R3m or Amm2, or further, depending on how its components are combined.", "An imaginary mode, T1u at 46i cm⁻¹, isn't Raman-active, and so isn't among the lines.", "Its harmonic spectrum, by frozen waves, has a mode of 43i cm⁻¹ at Γ, so the crystal may distort at 0 K, and all of this is for the undistorted structure."]}, "run_times": {"this_property": ["r²SCAN+rVV10 finite-difference Γ-point phonons with their ground state (8 atoms, 128 k-points): 21 s on 16 vCPUs (AMD EPYC)."]}}